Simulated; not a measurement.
{"formula": "HgInAsSe", "space_group": "R3m", "property": "point defect", "of": {"defect": "N on Se's site"}, "method": {"name": "r²SCAN+rVV10 supercell at one k-point, searched from several starting structures in PBEsol, corrected for its size, and set against HSE06's band edges", "program": "VASP 6.6.1, with our DFT code for the band edges and the permittivity, and pydefect 0.10.1 for the correction", "known_error": "Twenty-four acceptors' levels were 0.26 eV from measured ones on average, and mostly too deep; formation energies were 0.5 eV off for Schottky and Frenkel pairs, nearly all in halides, and a like calculation of neutral oxygen vacancies was 0.8 eV off; those tests had no host whose gap r²SCAN closes."}, "notes": ["Charges from +1 to −1 were calculated, in a supercell of 48 atoms whose images lie 11.4 Å apart. There, at one mean-value k-point, away from Γ, VASP relaxed ten defect structures with PBEsol, and then, with r²SCAN+rVV10, the best at each charge that the defect held. A relaxation stops, often at its first step in the second functional, once it is predicted to gain under 4 meV more in the first or 8 meV in the second, and that gain is counted. One that runs out of steps may have up to 50 meV left. The size correction (after Kumagai and Oba) uses a static permittivity of 16.0 to 18.5 by axis, from our DFT code's perturbation theory with r²SCAN. That functional gives this crystal next to no gap, so the permittivity is a rough one, from a coarse k-mesh that avoids the points of high symmetry.", "N₂ is taken as no richer than at 1000 K and 1 bar, and all else is at 0 K."], "caution": "Some of these results are doubtful; see the notes after them.", "structure": {"cell": {"a": 4.311, "c": 21.274}, "sites": [["Hg", "3a", 0, 0, 0], ["In", "3a", 0, 0, 0.4926], ["As", "3a", 0, 0, 0.1207], ["Se", "3a", 0, 0, 0.6159]], "relaxed_in": "r²SCAN+rVV10", "starting_structure": "a calculated one, made by putting other elements into a structure from the Materials Project or the Crystallography Open Database and relaxing it with the learned potential PET-OMat"}, "values": {"host_band_gap_eV": 0.2, "stable_charges": [0, -1], "transition_levels": [{"charges": "0/-1", "above_valence_band_eV": 0.02, "below_conduction_band_eV": 0.18, "kind": "shallow acceptor"}], "formation_energy_with_fermi_level_at_valence_band_top_eV": {"+1": 4.3, "0": 3.56, "-1": 3.59}, "formation_energy_with_fermi_level_in_mid_gap_eV": 3.49, "growth_for_these_energies": {"favours_the_defect": "most", "chemical_potentials_from_elements_at_0_K_eV": {"N": -1.03, "Se": -0.65}, "in_equilibrium_with": ["the phases into which the crystal would decompose, in its place", "elemental As", "elemental Hg", "N₂ gas at 1000 K and 1 bar", "solid InAs from the Materials Project", "solid HgIn₃AsSe₄ (structure by analogy)"]}}, "ground_state": {"method": "r²SCAN+rVV10", "program": "our DFT code", "energy_above_hull_meV_per_atom": 24, "magnetic_order": "none"}, "notes_on_the_results": {"notes": ["Aligned by the mean electrostatic potential, HSE06's valence-band top lies 0.18 eV below r²SCAN+rVV10's, and its conduction-band bottom 0.03 eV above r²SCAN+rVV10's, whose gap is 0.00 eV with the supercell's settings. Since its bands meet or nearly do, r²SCAN+rVV10's edges needn't be the same states as HSE06's, so whatever rests on them is rough. Spin–orbit coupling is left out, and may narrow that gap by up to a few tenths of an eV. Unless it is said below, a deep level stays put while those edges move, so its depth changes by that edge's shift.", "The level (0/−1) is shallow: no deeper state of its hole was found by a search that began in PBEsol, and a hydrogen-like model with a calculated band mass of 0.55 free-electron masses binds it by roughly 0.024 eV. No positive state was found to be stable in the gap (though the crossing (+1/−1) lies only 0.35 eV inside the valence band).", "At a charge of −1, it has 1 In at 2.15 Å and 3 Hg at 2.25 Å, where Se had 1 In at 2.62 Å and 3 Hg at 2.71 Å.", "At a charge of +1 it or the atoms near it can rearrange, but the best such structure that was found misses being stable by 0.73 eV where it comes nearest: it has 1 Se at 1.94 Å, 1 In at 2.19 Å and 2 Hg at 2.25 to 2.63 Å, where Se had 1 In at 2.62 Å and 3 Hg at 2.71 Å (of which 1 Hg is now 4.38 Å away), and lies 1.2 Å off the site, and one Se atom has moved 1.3 Å towards the defect's site.", "These energies put the crystal 24 meV per atom above its competing phases of other formulas, which is within the functional's error, so it is taken as level with them, which narrows the chemical potentials' range or fixes them.", "With so narrow a gap in r²SCAN the bands are far from parabolic, so the band mass is rough, and so is a shallow level's depth. Only the nearest neighbours are listed, so longer bonds may be left out.", "The remaining notes are on the crystal's structure and ground state.", "The ground state's bands, in r²SCAN+rVV10, touch or overlap only slightly, and that functional can close a real gap."]}, "run_times": {"this_property": ["Our DFT code, r²SCAN single point, 2 runs (4 atoms): 4 s (108 k-points) and 31 s (2,048 k-points) on 4 vCPUs (AMD EPYC).", "Our DFT code, r²SCAN single point with band energies, 2 runs (4 atoms, 500 k-points): 13 s (bands at 3 k-points) and 22 s (bands at 213 k-points) on 4 vCPUs (AMD EPYC).", "Our DFT code, r²SCAN single point with band energies (4 atoms, 500 k-points, bands at 663 k-points): 14 s on 16 vCPUs (AMD EPYC).", "Our DFT code, HSE06 single point (4 atoms, 196 k-points): 37 s on 16 vCPUs (AMD EPYC).", "Our DFT code, HSE06 single point with band energies, 2 runs (4 atoms, 196 k-points, bands at 3 k-points): 47 to 57 s each on 16 vCPUs (AMD EPYC).", "Our DFT code, r²SCAN single point with band energies (4 atoms, 196 k-points, bands at 4 k-points): 4 s on 4 vCPUs (AMD EPYC).", "Our DFT code, r²SCAN DFPT permittivity and Born charges with their ground state (4 atoms, 64 k-points): 82 s on 4 vCPUs (AMD EPYC).", "Our DFT code, r²SCAN DFPT Γ-point phonons with their ground state (4 atoms, 64 k-points): 3.2 min on 4 vCPUs (AMD EPYC).", "pydefect, finite-size charge corrections, 9 runs: 2 to 4 s each on 4 vCPUs (AMD EPYC), summing to 26 s.", "Its runs, timed or not, include those on the perfect crystal, and any on an element, but not those behind its hull of competing phases."]}}